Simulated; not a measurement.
{"formula": "Zr2RhPd", "space_group": "Pmc2_1", "property": "electric field gradients and quadrupole couplings", "method": {"name": "r²SCAN", "program": "our DFT code", "known_error": "In our tests on 74 crystals, 83 quadrupole couplings of various elements lay typically 10% from the measured ones, and within 25% four times in five, though small ones can be far off."}, "notes": ["The gradients are for atoms at rest. Vzz is the tensor's principal value of largest size. A coupling is the size of eQVzz/h, for the isotope's tabulated quadrupole moment Q (Stone, IAEA, INDC(NDS)-0833, 2021). A site's number counts its element's sites in the structure's order.", "The gradient at Pd is what is left of large parts that cancel. In our repeats of gradients over 0.3 × 10²¹ V/m² that passed our other checks, our DFT code's and VASP's sizes differed by over a quarter at 3 of 36 sites of Pd and 12 of 55 of Pt."], "caution": "Some of these results are doubtful; see the notes after them.", "structure": {"cell": {"a": 4.413, "b": 5.414, "c": 6.206}, "sites": [["Zr", "2a", 0, 0.1174, 0], ["Zr", "2b", 0.5, 0.4047, 0.3503], ["Rh", "2a", 0, 0.4116, 0.6254], ["Pd", "2b", 0.5, 0.0859, 0.7164]], "relaxed_in": "r²SCAN", "starting_structure": "a guess, made by putting other elements into another crystal's structure, and relaxing or resizing it with learned potentials"}, "values": {"sites": {"Zr1": {"Vzz_1e21_V_per_m2": 6.55, "asymmetry": 0.9, "isotope": "91Zr", "quadrupole_coupling_size_MHz": 27.9, "highest_NQR_line_MHz": 7.49}, "Zr2": {"Vzz_1e21_V_per_m2": 6.39, "asymmetry": 0.03, "isotope": "91Zr", "quadrupole_coupling_size_MHz": 27.2, "highest_NQR_line_MHz": 8.15}, "Rh": {"Vzz_1e21_V_per_m2": 4.13, "asymmetry": 0.17}, "Pd": {"Vzz_1e21_V_per_m2": 6.86, "asymmetry": 0.13, "Vzz_axis": "at 90° to its shortest bond (to Zr)", "isotope": "105Pd", "quadrupole_coupling_size_MHz": 109, "highest_NQR_line_MHz": 32.7}}}, "ground_state": {"method": "r²SCAN", "program": "our DFT code", "energy_above_hull_meV_per_atom": 0, "magnetic_order": "none"}, "notes_on_the_results": {"notes": ["Among the atoms of Pd, Vzz lies along 2 different directions.", "By Löwdin's projections, Pd's d orbitals hold 9.20 electrons, and dxy + dx²−y² − (dxz + dyz)/2 − dz² is −0.05, with z along the axis of Vzz. These counts move charge from anions to cations, so they compare only between sites with like neighbours, and to about 0.03 electron. A positive imbalance makes Vzz more positive, but uneven p orbitals, which aren't counted, often outweigh it.", "At Zr1, Zr2 and Rh, a coarser mesh of k-points may change the gradient by up to a quarter, or by 0.04 × 10²¹ V/m² where it is small.", "Where the asymmetry is near 1, Vzz's sign and axis say little."]}, "run_times": {"this_property": ["Our DFT code, r²SCAN single point with electric field gradients, 2 runs (8 atoms): 19 s (1,296 k-points) and 37 s (2,574 k-points) on 16 vCPUs (AMD EPYC).", "Our DFT code, r²SCAN single point (8 atoms, 588 k-points): 54 s on 4 vCPUs (AMD EPYC).", "Together these used 19 vCPU-minutes."]}}